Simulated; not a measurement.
{"formula": "C6H12O2", "space_group": "P-1", "property": "electric field gradients and quadrupole couplings", "method": {"name": "r²SCAN+rVV10", "program": "dft", "known_error": "In our tests on 74 crystals, 83 quadrupole couplings of various elements lay typically 10% from the measured ones, and within 25% four times in five, though small ones can be far off."}, "notes": ["The gradients are for atoms at rest. Vzz is the tensor's principal value of largest size. A coupling is the size of eQVzz/h, for the isotope's tabulated quadrupole moment Q (Stone, IAEA, INDC(NDS)-0833, 2021). A site's number counts its element's sites in the structure's order.", "Our tests had no ²H. Where water or a CH₃, NH₃ or NH₄ group turns, a measured coupling is an average, and can be far smaller.", "The remaining notes are on the crystal's structure and ground state.", "In a crystal of molecules, the gap in r²SCAN+rVV10 was typically 35 to 45% narrower than by G₀W₀ in our tests."], "caution": "Some of these results are doubtful; see the notes after them.", "values": {"sites": {"C1": {"Vzz_1e21_V_per_m2": -0.5, "asymmetry": 0.7}, "C2": {"Vzz_1e21_V_per_m2": 0.42, "asymmetry": 0.98}, "C3": {"Vzz_1e21_V_per_m2": 4.88, "asymmetry": 0.09}, "C4": {"Vzz_1e21_V_per_m2": 0.46, "asymmetry": 0.44}, "C5": {"Vzz_1e21_V_per_m2": 1.11, "asymmetry": 0.49}, "C6": {"Vzz_1e21_V_per_m2": -3.7, "asymmetry": 0.99}, "H1": {"Vzz_1e21_V_per_m2": 2.65, "asymmetry": 0.08, "isotope": "2H", "quadrupole_coupling_size_MHz": 0.183, "highest_NQR_line_MHz": 0.141}, "H2": {"Vzz_1e21_V_per_m2": 2.83, "asymmetry": 0.02, "isotope": "2H", "quadrupole_coupling_size_MHz": 0.195, "highest_NQR_line_MHz": 0.148}, "H3": {"Vzz_1e21_V_per_m2": 2.72, "asymmetry": 0.04, "isotope": "2H", "quadrupole_coupling_size_MHz": 0.188, "highest_NQR_line_MHz": 0.143}, "H4": {"Vzz_1e21_V_per_m2": 2.71, "asymmetry": 0.02, "isotope": "2H", "quadrupole_coupling_size_MHz": 0.187, "highest_NQR_line_MHz": 0.141}, "H5": {"Vzz_1e21_V_per_m2": 2.73, "asymmetry": 0.04, "isotope": "2H", "quadrupole_coupling_size_MHz": 0.188, "highest_NQR_line_MHz": 0.143}, "H6": {"Vzz_1e21_V_per_m2": 2.69, "asymmetry": 0.03, "isotope": "2H", "quadrupole_coupling_size_MHz": 0.186, "highest_NQR_line_MHz": 0.141}, "H7": {"Vzz_1e21_V_per_m2": 2.74, "asymmetry": 0.02, "isotope": "2H", "quadrupole_coupling_size_MHz": 0.189, "highest_NQR_line_MHz": 0.143}, "H8": {"Vzz_1e21_V_per_m2": 2.84, "asymmetry": 0.04, "isotope": "2H", "quadrupole_coupling_size_MHz": 0.196, "highest_NQR_line_MHz": 0.149}, "H9": {"Vzz_1e21_V_per_m2": 2.8, "asymmetry": 0.03, "isotope": "2H", "quadrupole_coupling_size_MHz": 0.193, "highest_NQR_line_MHz": 0.146}, "H10": {"Vzz_1e21_V_per_m2": 2.61, "asymmetry": 0.08, "isotope": "2H", "quadrupole_coupling_size_MHz": 0.181, "highest_NQR_line_MHz": 0.139}, "H11": {"Vzz_1e21_V_per_m2": 2.8, "asymmetry": 0.03, "isotope": "2H", "quadrupole_coupling_size_MHz": 0.194, "highest_NQR_line_MHz": 0.147}, "H12": {"Vzz_1e21_V_per_m2": 2.76, "asymmetry": 0.03, "isotope": "2H", "quadrupole_coupling_size_MHz": 0.191, "highest_NQR_line_MHz": 0.144}, "O1": {"Vzz_1e21_V_per_m2": 15.0, "asymmetry": 0.36, "Vzz_axis": "at 34° to its shortest bond (to C)", "isotope": "17O", "quadrupole_coupling_size_MHz": 9.31, "highest_NQR_line_MHz": 2.73}, "O2": {"Vzz_1e21_V_per_m2": -14.9, "asymmetry": 0.03, "Vzz_axis": "at 89° to its shortest bond (to C)", "isotope": "17O", "quadrupole_coupling_size_MHz": 9.2, "highest_NQR_line_MHz": 2.76}}}, "structure": {"cell": {"a": 4.697, "b": 7.407, "c": 9.674, "alpha": 100.47, "beta": 95.2, "gamma": 98.62}, "sites": [["C", "2i", 0.0385, 0.3184, 0.1473], ["C", "2i", 0.0726, 0.5388, 0.7459], ["C", "2i", 0.1604, 0.5754, 0.3672], ["C", "2i", 0.2009, 0.7831, 0.9696], ["C", "2i", 0.2587, 0.064, 0.6949], ["C", "2i", 0.4275, 0.1916, 0.617], ["H", "2i", 0.0715, 0.6615, 0.451], ["H", "2i", 0.1267, 0.8893, 0.0451], ["H", "2i", 0.0375, 0.0189, 0.6427], ["H", "2i", 0.1287, 0.2196, 0.2031], ["H", "2i", 0.1777, 0.4454, 0.8015], ["H", "2i", 0.2404, 0.61, 0.6933], ["H", "2i", 0.2183, 0.3886, 0.1014], ["H", "2i", 0.2626, 0.1288, 0.8057], ["H", "2i", 0.2816, 0.686, 0.0297], ["H", "2i", 0.2912, 0.487, 0.4146], ["H", "2i", 0.3842, 0.8516, 0.9255], ["H", "2i", 0.3632, 0.9411, 0.6905], ["O", "2i", 0.3467, 0.6984, 0.2997], ["O", "2i", 0.3732, 0.1954, 0.4923]], "relaxed_in": "r²SCAN+rVV10", "starting_structure": "a measured one from the Crystallography Open Database"}, "ground_state": {"method": "r²SCAN+rVV10", "program": "dft", "energy_above_hull_meV_per_atom": 97, "magnetic_order": "none"}, "notes_on_the_results": {"notes": ["By Löwdin's projections, O1's p orbital along the axis of Vzz holds 1.28 electrons, and the two across it 1.71 each on average; O2's p orbital along the axis of Vzz holds 1.82 electrons, and the two across it 1.48 each on average. These counts move charge from anions to cations, so they compare only between sites with like neighbours, and to about 0.03 electron. In our tests such counts followed large changes of a gradient, but not always those of about 10%.", "Where the asymmetry is near 1, Vzz's sign and axis say little.", "The remaining notes are on the crystal's structure and ground state.", "Its volume ends 8% smaller than in the measured structure from which it began. The calculation leaves out thermal and zero-point expansion.", "Another structure of this formula, a measured one (COD 4502413) in space group P2_1/c, made of separate C₆H₁₂O₂ molecules whose atoms are bonded differently, lies 6 meV per atom below the crystal."]}, "run_times": {"this_property": ["r²SCAN+rVV10 single point with electric field gradients (40 atoms, 140 k-points): 12 s on 16 vCPUs (AMD EPYC).", "r²SCAN+rVV10 single point (40 atoms, 140 k-points): 21 s on 16 vCPUs (AMD EPYC).", "Together these used 8.8 vCPU-minutes."]}}